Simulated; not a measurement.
{"material": "Fddd TiSi₂(001) on Pnma Pd₃B(010)", "family": "joints between two conductors", "design": {"substrate": "Pd3B", "film": "TiSi2", "fit": 1}, "method": "One abrupt interface between two stoichiometric slabs in vacuum, at 0 K, with the film strained to the substrate. Indices are on the axes of each space group's standard setting. Each crystal was relaxed beforehand in r²SCAN+rVV10 in VASP. The learned potential PET-MAD ranked its faces and endings, and with D3 chose the arrangement, and but for magnetic metals and some other magnets set the film's thinning and inner displacements and each slab's far face, which DFT holds as they are. r²SCAN+rVV10 in our DFT code (PAW, 480 eV, dipole correction) relaxed up to 6 Å on each side of the interface, and the same atoms of each slab alone, for up to three pairs of endings. The values are those of the pair with the highest work of separation less the cost of its two cuts, which is the potential's less what the bare slabs gain in DFT.", "check_against_measurements": {"summary": "The works were compared with published values for 30 pairs. The 6 pairs of solid elements, whose values rest on estimated surface energies, were 0.27 J/m² off (root mean square), but the 24 of a metal on a carbide, nitride or boride, mostly measured as liquid drops and then raised by 28% (the median by which the solid metals' calculated surface energies exceed their liquids' measured surface tensions), were 1.3 J/m² too high on average, and their differences hardly beat predicting none (1.15 against 1.26 J/m²). The work functions of 41 faces, nearly all of elements, were 0.31 eV off, and 0.11 eV too low on average. Works between other compounds, and the distance, are unchecked. About a fifth of the library was added after this comparison: most of its magnets, ordered alloys and semimetals, every crystal of over 24 atoms, and those with Pr, Nd or a noble gas.", "properties": {"work of separation": {"bar": "missed, with an error in a change of 1.18 J/m², against a bar of 0.45 and 1.44 for predicting no change", "least_change_taken_as_resolved": "1.45 J/m²"}, "contact potential": {"bar": "missed, with an error in a change of 0.41 eV, against a bar of 0.30 and 0.82 for predicting no change", "least_change_taken_as_resolved": "0.45 eV"}}}, "warnings": ["Nothing tests how far the two crystals would react in time, or whether this interface could be grown. Other faces, endings or oxygen contents can give very different values."], "caution": "Some of these results are doubtful; see the notes after them.", "substrate": {"formula": "Pd3B", "space_group": "Pnma", "lattice_lengths_A": [5.474, 7.608, 4.852], "face": "(010)", "cells_in_the_ending": 1, "outer_planes_before_relaxing": "Pd₂, Pd₂B₂ at 1.4 Å, Pd₂ at 2.7 Å", "on_the_relaxed_bare_face": "each element's outermost atom lies at a depth of 0.0 Å for Pd and 1.3 Å for B", "bare_work_function_eV": 4.4}, "film": {"formula": "TiSi2", "space_group": "Fddd", "lattice_lengths_A": [4.777, 8.226, 8.508], "face": "(001)", "cells_in_the_ending": 1, "outer_planes_before_relaxing": "TiSi₂, TiSi₂ at 2.1 Å", "on_the_relaxed_bare_face": "each element's outermost atom lies at a depth of 0.0 Å for Si and 0.0 Å for Ti", "note": "The lattice lengths are the unstrained crystal's, and the bare levels the strained film's.", "bare_work_function_eV": 3.64}, "fit": "4 cells of TiSi₂(001) on 3 of Pd₃B(010), with [100] along [001], in 79.7 Å² and 168 atoms; the film is strained by +1.6% and −0.2% in the plane and −0.1% along its normal", "values": {"work_of_separation_J_per_m2": 3.54, "shortest_distance_across_A": 2.36, "contact_potential_eV": -0.75}, "standard_errors": {}, "definitions": {"work_of_separation_J_per_m2": "The energy to part the interface into two relaxed slabs, with the film still strained.", "shortest_distance_across_A": "The shortest distance between an atom of the substrate and one of the film.", "contact_potential_eV": "The film's work function less the substrate's, on the bare faces that join."}, "search": ["the learned potential PET-MAD, with D3's dispersion, relaxed 32 placings, and has a work of separation of 3.81 J/m² for this one", "Pd₃B ends, before relaxing and in one cell of its face, in Pd₂, Pd₂B₂ at 1.4 Å, Pd₂ at 2.7 Å", "TiSi₂ ends, before relaxing and in one cell of its face, in TiSi₂, TiSi₂ at 2.1 Å"], "other_endings": [], "bonding": "shortest distance across 2.36 Å (Si–Pd, the film's atom first); contacts within 1.17 times their covalent radii and 0.7 Å of both atoms' shortest: Si–Pd 22.6 per nm² at 2.36–2.91 Å, Ti–Pd 15.1 per nm² at 2.55–3.00 Å", "structure": {"cell_A": [[4.852, 0.0, 0.0], [0.0, 16.421, 0.0], [0.0, 0.0, 40.32]], "symbols": "Pd Pd Pd Pd B B Pd Pd Pd Pd Pd Pd B B Pd Pd Pd Pd Pd Pd B B Pd Pd Pd Pd Pd Pd B B Pd Pd Pd Pd Pd Pd B B Pd Pd Pd Pd Pd Pd B B Pd Pd Pd Pd Pd Pd B B Pd Pd Pd Pd Pd Pd B B Pd Pd Pd Pd Pd Pd B B Pd Pd Pd Pd Pd Pd B B Pd Pd Pd Pd Pd Pd B B Pd Pd Pd Pd Pd Pd B B Pd Pd Ti Si Si Ti Si Si Ti Si Si Ti Si Si Ti Si Si Ti Si Si Ti Si Si Ti Si Si Ti Si Si Ti Si Si Ti Si Si Ti Si Si Ti Si Si Ti Si Si Ti Si Si Ti Si Si Ti Si Si Ti Si Si Ti Si Si Ti Si Si Ti Si Si Ti Si Si Ti Si Si Ti Si Si", "substrate_atoms": 96, "positions_from_the_learned_potential_A": [[1.58, 4.43, 7.02], [0.83, 1.69, 7.02], [4.05, 5.22, 8.25], [3.22, 2.49, 8.25], [0.32, 3.32, 8.33], [2.09, 0.59, 8.33], [0.86, 1.75, 9.7], [1.56, 4.48, 9.7], [3.99, 3.69, 10.73], [3.29, 0.95, 10.72], [0.76, 0.21, 12.09], [1.66, 2.94, 12.09], [4.54, 2.13, 12.09], [2.74, 4.86, 12.09], [3.27, 0.98, 13.45], [4.01, 3.72, 13.45], [1.58, 4.49, 14.54], [0.85, 1.75, 14.54], [4.09, 5.27, 15.9], [3.19, 2.53, 15.9], [0.31, 3.35, 15.9], [2.11, 0.61, 15.9], [0.94, 1.88, 17.31], [1.51, 4.62, 17.33], [3.94, 3.72, 18.35], [3.39, 0.96, 18.32], [1.1, 0.7, 20.22], [1.25, 3.49, 20.47], [0.09, 2.15, 19.18], [2.36, 4.8, 19.23], [3.63, 2.14, 20.82], [3.66, 4.93, 20.89], [1.58, 9.9, 7.02], [0.83, 7.16, 7.02], [4.05, 10.7, 8.25], [3.22, 7.96, 8.25], [0.32, 8.8, 8.33], [2.09, 6.06, 8.33], [0.86, 7.22, 9.7], [1.56, 9.96, 9.7], [3.99, 9.16, 10.73], [3.29, 6.43, 10.72], [0.76, 5.68, 12.09], [1.66, 8.42, 12.09], [4.54, 7.6, 12.09], [2.74, 10.34, 12.09], [3.27, 6.46, 13.45], [4.01, 9.2, 13.45], [1.58, 9.96, 14.54], [0.85, 7.23, 14.54], [4.09, 10.74, 15.9], [3.19, 8.0, 15.9], [0.31, 8.82, 15.9], [2.11, 6.09, 15.9], [0.92, 7.36, 17.32], [1.48, 10.11, 17.33], [3.87, 9.17, 18.29], [3.35, 6.43, 18.34], [1.13, 6.2, 20.24], [1.18, 8.96, 20.24], [4.85, 7.58, 19.22], [2.37, 10.31, 19.21], [3.49, 7.64, 20.9], [3.73, 10.35, 20.81], [1.58, 15.37, 7.02], [0.83, 12.64, 7.02], [4.05, 16.17, 8.25], [3.22, 13.44, 8.25], [0.32, 14.27, 8.33], [2.09, 11.53, 8.33], [0.86, 12.69, 9.7], [1.56, 15.43, 9.7], [3.99, 14.64, 10.73], [3.29, 11.9, 10.72], [0.76, 11.16, 12.09], [1.66, 13.89, 12.09], [4.54, 13.07, 12.09], [2.74, 15.81, 12.09], [3.27, 11.93, 13.45], [4.01, 14.67, 13.45], [1.58, 15.44, 14.54], [0.85, 12.7, 14.54], [4.09, 16.21, 15.9], [3.19, 13.48, 15.9], [0.31, 14.3, 15.9], [2.11, 11.56, 15.9], [0.92, 12.83, 17.32], [1.52, 15.56, 17.29], [3.94, 14.66, 18.4], [3.35, 11.94, 18.38], [1.3, 11.68, 20.48], [1.3, 14.38, 20.23], [0.12, 12.98, 19.21], [2.37, 15.79, 19.18], [3.78, 13.14, 20.95], [3.47, 15.88, 21.02], [1.81, 13.67, 33.3], [4.35, 12.37, 33.29], [4.12, 14.97, 33.29], [3.02, 11.62, 31.23], [0.61, 12.97, 31.19], [3.0, 14.37, 31.19], [4.23, 13.67, 29.09], [4.25, 0.01, 29.09], [4.22, 10.9, 29.1], [3.02, 15.72, 27.0], [3.02, 12.95, 27.0], [0.6, 14.39, 26.99], [1.81, 13.66, 24.88], [4.26, 12.34, 24.91], [4.26, 15.04, 24.87], [0.64, 15.74, 22.74], [0.61, 12.91, 22.71], [3.04, 14.42, 22.84], [4.23, 1.36, 33.3], [1.93, 0.05, 33.29], [1.69, 2.65, 33.29], [0.59, 15.72, 31.23], [3.03, 0.65, 31.19], [0.58, 2.05, 31.19], [1.81, 1.35, 29.09], [1.82, 4.12, 29.09], [1.79, 15.01, 29.1], [0.58, 3.42, 27.02], [0.58, 0.64, 27.0], [3.02, 2.08, 27.0], [4.23, 1.36, 24.9], [1.79, 16.41, 24.9], [1.77, 2.65, 24.94], [2.93, 3.47, 22.91], [2.81, 0.85, 22.82], [0.6, 2.06, 22.65], [1.81, 5.46, 33.3], [4.35, 4.16, 33.29], [4.12, 6.76, 33.29], [3.02, 3.41, 31.23], [0.61, 4.76, 31.19], [3.0, 6.16, 31.19], [4.23, 5.46, 29.09], [4.25, 8.22, 29.09], [4.22, 2.69, 29.1], [3.02, 7.51, 27.0], [3.01, 4.75, 26.99], [0.6, 6.18, 26.99], [1.79, 5.44, 24.85], [4.24, 4.13, 24.91], [4.24, 6.82, 24.86], [0.61, 7.55, 22.76], [0.55, 4.69, 22.69], [3.01, 6.25, 22.8], [4.23, 9.57, 33.3], [1.93, 8.26, 33.29], [1.69, 10.86, 33.29], [0.59, 7.51, 31.23], [3.03, 8.86, 31.19], [0.58, 10.26, 31.19], [1.81, 9.56, 29.09], [1.82, 12.33, 29.09], [1.79, 6.8, 29.1], [0.59, 11.62, 27.02], [0.59, 8.85, 27.0], [3.03, 10.28, 27.0], [4.23, 9.57, 24.88], [1.79, 8.2, 24.9], [1.78, 10.87, 24.94], [2.98, 11.64, 22.91], [2.84, 9.01, 22.77], [0.68, 10.29, 22.66]], "relaxed_positions_A": [[1.58, 4.43, 7.02], [0.83, 1.69, 7.02], [4.05, 5.22, 8.25], [3.22, 2.49, 8.25], [0.32, 3.32, 8.33], [2.09, 0.59, 8.33], [0.86, 1.75, 9.7], [1.56, 4.48, 9.7], [3.99, 3.69, 10.73], [3.29, 0.95, 10.72], [0.76, 0.21, 12.09], [1.66, 2.94, 12.09], [4.54, 2.13, 12.09], [2.74, 4.86, 12.09], [3.27, 0.98, 13.45], [4.01, 3.72, 13.45], [1.58, 4.49, 14.54], [0.85, 1.75, 14.54], [4.09, 5.27, 15.9], [3.19, 2.53, 15.9], [0.31, 3.35, 15.9], [2.11, 0.61, 15.9], [0.88, 1.82, 17.28], [1.56, 4.55, 17.3], [4.02, 3.74, 18.39], [3.32, 1.0, 18.34], [1.12, 0.69, 20.24], [1.26, 3.46, 20.56], [0.1, 2.11, 19.18], [2.36, 4.75, 19.23], [3.66, 2.12, 20.86], [3.65, 4.92, 20.95], [1.58, 9.9, 7.02], [0.83, 7.16, 7.02], [4.05, 10.7, 8.25], [3.22, 7.96, 8.25], [0.32, 8.8, 8.33], [2.09, 6.06, 8.33], [0.86, 7.22, 9.7], [1.56, 9.96, 9.7], [3.99, 9.16, 10.73], [3.29, 6.43, 10.72], [0.76, 5.68, 12.09], [1.66, 8.42, 12.09], [4.54, 7.6, 12.09], [2.74, 10.34, 12.09], [3.27, 6.46, 13.45], [4.01, 9.2, 13.45], [1.58, 9.96, 14.54], [0.85, 7.23, 14.54], [4.09, 10.74, 15.9], [3.19, 8.0, 15.9], [0.31, 8.82, 15.9], [2.11, 6.09, 15.9], [0.88, 7.31, 17.3], [1.53, 10.05, 17.3], [3.91, 9.19, 18.3], [3.3, 6.43, 18.35], [1.12, 6.18, 20.21], [1.2, 8.93, 20.18], [4.82, 7.55, 19.2], [2.39, 10.32, 19.21], [3.5, 7.63, 20.94], [3.76, 10.33, 20.87], [1.58, 15.37, 7.02], [0.83, 12.64, 7.02], [4.05, 16.17, 8.25], [3.22, 13.44, 8.25], [0.32, 14.27, 8.33], [2.09, 11.53, 8.33], [0.86, 12.69, 9.7], [1.56, 15.43, 9.7], [3.99, 14.64, 10.73], [3.29, 11.9, 10.72], [0.76, 11.16, 12.09], [1.66, 13.89, 12.09], [4.54, 13.07, 12.09], [2.74, 15.81, 12.09], [3.27, 11.93, 13.45], [4.01, 14.67, 13.45], [1.58, 15.44, 14.54], [0.85, 12.7, 14.54], [4.09, 16.21, 15.9], [3.19, 13.48, 15.9], [0.31, 14.3, 15.9], [2.11, 11.56, 15.9], [0.87, 12.77, 17.28], [1.58, 15.5, 17.27], [4.02, 14.69, 18.42], [3.28, 11.99, 18.43], [1.32, 11.67, 20.57], [1.35, 14.36, 20.25], [0.15, 12.97, 19.21], [2.38, 15.77, 19.16], [3.84, 13.14, 21.01], [3.52, 15.87, 21.01], [1.77, 13.68, 33.38], [4.32, 12.37, 33.38], [4.08, 14.97, 33.38], [2.99, 11.62, 31.31], [0.58, 12.97, 31.27], [2.97, 14.37, 31.27], [4.2, 13.67, 29.17], [4.21, 0.02, 29.18], [4.19, 10.91, 29.18], [2.99, 15.72, 27.06], [2.99, 12.95, 27.06], [0.56, 14.39, 27.06], [1.77, 13.67, 24.93], [4.24, 12.35, 24.96], [4.2, 15.03, 24.9], [0.59, 15.73, 22.78], [0.62, 12.93, 22.77], [2.93, 14.4, 22.83], [4.2, 1.36, 33.38], [1.89, 0.06, 33.38], [1.66, 2.66, 33.38], [0.56, 15.72, 31.31], [3.0, 0.66, 31.27], [0.54, 2.06, 31.27], [1.77, 1.36, 29.17], [1.79, 4.12, 29.18], [1.76, 15.01, 29.18], [0.55, 3.41, 27.09], [0.55, 0.64, 27.07], [2.99, 2.08, 27.07], [4.22, 1.37, 24.94], [1.77, 16.43, 24.95], [1.75, 2.67, 24.99], [2.93, 3.44, 22.93], [2.87, 0.77, 22.87], [0.64, 2.02, 22.7], [1.77, 5.47, 33.38], [4.32, 4.16, 33.38], [4.08, 6.76, 33.38], [2.99, 3.41, 31.31], [0.58, 4.76, 31.27], [2.97, 6.16, 31.27], [4.2, 5.46, 29.17], [4.21, 8.23, 29.18], [4.19, 2.7, 29.18], [2.99, 7.51, 27.06], [2.98, 4.74, 27.06], [0.56, 6.18, 27.05], [1.75, 5.45, 24.91], [4.23, 4.13, 24.95], [4.19, 6.8, 24.89], [0.56, 7.57, 22.78], [0.58, 4.73, 22.7], [2.92, 6.22, 22.83], [4.2, 9.57, 33.38], [1.89, 8.27, 33.38], [1.66, 10.87, 33.38], [0.56, 7.51, 31.31], [3.0, 8.87, 31.27], [0.54, 10.27, 31.27], [1.77, 9.57, 29.17], [1.79, 12.33, 29.18], [1.76, 6.8, 29.18], [0.56, 11.62, 27.09], [0.55, 8.85, 27.07], [3.0, 10.28, 27.07], [4.21, 9.57, 24.92], [1.77, 8.21, 24.95], [1.76, 10.88, 24.99], [2.97, 11.62, 22.92], [2.85, 8.96, 22.82], [0.71, 10.26, 22.72]], "largest_force_eV_per_A": 0.057}, "notes_on_the_results": {"warnings": ["The joined cell has rearranged, moving an atom of Pd in Pd₃B by 1.3 Å, and another search could end elsewhere.", "The crystals have begun to react or mix, and the values include that. These atoms have lost at least half of their shortest bonds to their own crystal, and are bonded to the other: 5 Pd of Pd₃B (from B to Si) and 1 Pd of Pd₃B (from B to Ti)."]}, "run_times": ["structure search with the learned potential PET-MAD and D3 (168 atoms): 315 s on 16 vCPUs (AMD EPYC).", "r²SCAN+rVV10 relaxation of a slab in our DFT code, 3 runs (72 to 168 atoms): 136 to 943 s each on 16 vCPUs (Intel Xeon).", "r²SCAN+rVV10 single point of a slab in our DFT code, 3 runs (72 to 168 atoms): 67 to 429 s each on 16 vCPUs (Intel Xeon)."]}